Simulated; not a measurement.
{"formula": "PbTe", "space_group": "Fm-3m", "property": "point defect", "of": {"defect": "F on Te's site"}, "method": {"name": "DD-RSH-CAM supercell at one k-point, with the atoms relaxed from where r²SCAN+rVV10 left them after a search in PBEsol, and corrected for its size, with r²SCAN+rVV10's changes of energy in a larger supercell of 128 atoms", "program": "VASP 6.6.1, with our DFT code for the band gap and the permittivities, and pydefect 0.10.1 for the correction", "known_error": "Seventeen donors' levels were 0.19 eV from measured ones on average, but the six deeper than 0.1 eV were 0.4 off and the worst 1.7; those tests had no larger supercell and no relaxation in the hybrid."}, "notes": ["Charges from +1 to −1 were calculated, in a supercell of 54 atoms whose images lie 13.8 Å apart. There, at one mean-value k-point, away from Γ, VASP relaxed eight defect structures with PBEsol, and then, with r²SCAN+rVV10, the best at each charge that the defect held. A relaxation stops, often at its first step in the second functional, once it is predicted to gain under 4 meV more in the first or 8 meV in the second, and that gain is counted. One that runs out of steps may have up to 50 meV left. The size correction (after Kumagai and Oba) uses a static permittivity of over 200.", "Only the nearest neighbours are listed, so longer bonds may be left out.", "A shallow level's depth isn't the hybrid's own, since the model takes its mass and permittivity from the study in r²SCAN.", "The remaining notes are on the crystal's structure and ground state.", "The ground state's two gaps alone don't show whether spin–orbit coupling has inverted the bands.", "Without spin–orbit coupling, the gap in r²SCAN+rVV10 of a compound of Pb, Bi or Po can be far wider than the real one, as it is in PbTe and Bi₂Te₃.", "With spin–orbit coupling a gap in r²SCAN+rVV10 is usually too narrow, unless the bands are inverted, so it needn't be nearer the real one than the gap without."], "structure": {"cell": {"a": 6.492}, "sites": [["Pb", "4a", 0, 0, 0], ["Te", "4b", 0.5, 0.5, 0.5]], "relaxed_in": "r²SCAN+rVV10", "starting_structure": "a measured one from the Crystallography Open Database"}, "values": {"host_band_gap_eV": 0.93, "stable_charges": [1, 0], "transition_levels": [{"charges": "+1/0", "above_valence_band_eV": 0.93, "below_conduction_band_eV": 0.0, "kind": "shallow donor"}]}, "ground_state": {"method": "r²SCAN+rVV10", "program": "our DFT code", "energy_above_hull_meV_per_atom": 0, "magnetic_order": "none"}, "notes_on_the_results": {"notes": ["VASP then relaxed the perfect cell and two of the defect's structures in DD-RSH-CAM, on the same lattice but without dispersion forces. The perfect cell's atoms hardly moved. The valence-band top is the perfect cell's highest level, moved by r²SCAN's step from its k-point to the true top, and the gap of 0.9 eV is DD-RSH-CAM's by our DFT code. These values leave out spin–orbit coupling, which narrows the ground state's gap by 0.93 eV. DD-RSH-CAM's share of exact exchange falls from 100% at short range to 4% at long range, which is the inverse of the crystal's electronic permittivity, and is half way between at 0.4 Å.", "With r²SCAN+rVV10, VASP also relaxed the states that are stable or nearly so in a larger supercell, of 128 atoms whose images lie 18.4 Å apart, and corrected them likewise. That changed their energies by −0.01 eV at +1 and +0.27 eV at −1. DD-RSH-CAM wasn't run in that cell, and its energies at those charges are given the same changes. A still larger cell might move a level by up to as much again, either way.", "As the Fermi level rises through the gap, the defect's charge goes from +1 to 0. (+1/0) is shallow: no deeper state of its electron was found, and a hydrogen-like model with a calculated band mass of 0.19 free-electron masses binds it by under 0.01 eV. No negative state was found to be stable in the gap (though the crossing (+1/−1) lies only 0.04 eV inside the conduction band).", "Counting from the valence-band top, the study from r²SCAN+rVV10's energies, in HSE06's gap of 1.1 eV, has (+1/−1) at 1.02 eV. That puts (+1/−1) 0.13 eV below HSE06's conduction-band bottom.", "At a charge of +1, it has 3 Pb at 2.45 to 2.85 Å, where Te had 6 Pb at 3.25 Å (of which 3 Pb are now 4.11 to 4.29 Å away), and lies 1.1 Å off the site.", "At a charge of −1 it can rearrange, but the best such structure that was found misses being stable by 0.08 eV where it comes nearest: it has 3 Pb at 2.44 to 2.58 Å, where Te had 6 Pb at 3.25 Å (of which 3 Pb are now 3.81 to 4.10 Å away), and lies 1.3 Å off the site, and one Pb atom has moved 0.9 Å towards the defect's site.", "The defect's own relaxation in DD-RSH-CAM gained 0.03 eV at +1 and 0.02 eV at −1."]}, "run_times": {"this_property": ["Our DFT code, r²SCAN DFPT permittivity and Born charges with their ground state (2 atoms, 7×7×7 k-mesh, 11×11×11 k-mesh for the density and further k-points of its own for the field's response): 60 s on 4 vCPUs (Intel Xeon).", "Our DFT code, RPA@r²SCAN dielectric matrix at one q-point with its ground state (2 atoms, 2×2×2 k-mesh, 614 empty bands, 150 eV screening cutoff): 5 s on 4 vCPUs (AMD EPYC).", "Our DFT code, DD-RSH-CAM single point (2 atoms, 6×6×6 k-mesh): 9 s on 16 vCPUs (AMD EPYC).", "Our DFT code, DD-RSH-CAM's screened stand-in single point with band energies (2 atoms, 6×6×6 k-mesh, bands at 1 k-point): 13 s on 16 vCPUs (AMD EPYC).", "Our DFT code, r²SCAN single point, 2 runs (2 atoms): 3 s (8×8×8 k-mesh) and 6 s (5×5×5 k-mesh) on 4 vCPUs (Intel Xeon).", "Our DFT code, r²SCAN single point with band energies, 3 runs (2 atoms): from 3 s (5×5×5 k-mesh, bands at 47 k-points) to 5 s (5×5×5 k-mesh, bands at 13 k-points) on 4 vCPUs, summing to 12 s.", "Our DFT code, HSE06 single point with band energies (2 atoms, 6×6×6 k-mesh, bands at 1 k-point): 8 s on 16 vCPUs (AMD EPYC).", "Our DFT code, r²SCAN DFPT Γ-point phonons, permittivity and Born charges with their ground state (2 atoms, 7×7×7 k-mesh, 11×11×11 k-mesh for the density and further k-points of its own for the field's response): 38 s on 4 vCPUs (AMD EPYC).", "Our DFT code, r²SCAN DFPT Γ-point phonons with their ground state (2 atoms, 11×11×11 k-mesh): 12 s on 4 vCPUs (AMD EPYC).", "pydefect, finite-size charge corrections, 11 runs: 2 to 3 s each on 4 vCPUs, summing to 24 s.", "Its runs, timed or not, include those on the perfect crystal, and the semilocal search for the defect's structures."]}}